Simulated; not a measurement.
{"formula": "Na2PbHf2Te6", "space_group": "C2/m", "property": "Bader charges", "method": {"name": "r²SCAN+rVV10, with Bader's analysis of the density", "program": "our DFT code", "known_error": "In our tests on over 100 crystals, our DFT code's and VASP's mean charges of an element differed by 0.01 e in the median, and by about 0.3 e at most, in perchlorates, where our DFT code's match a calculation with all the electrons."}, "notes": ["A Bader charge is not an oxidation state: in a salt it's usually smaller, and in an alloy it also counts how the atoms share the space.", "Our own script averages the atoms' charges, and gives any maximum of the density on a bond between two like atoms of a non-metal or metalloid to those atoms.", "The values leave out spin–orbit coupling.", "The remaining notes are on the crystal's structure and ground state.", "Without spin–orbit coupling, the gap in r²SCAN+rVV10 of a compound of Pb, Bi or Po can be far wider than the real one, as it is in PbTe and Bi₂Te₃.", "With spin–orbit coupling a gap in r²SCAN+rVV10 is usually too narrow, so it needn't be nearer the real one than the gap without."], "structure": {"cell": {"a": 7.364, "b": 12.949, "c": 7.688, "beta": 107.51}, "sites": [["Na", "4g", 0, 0.1518, 0], ["Pb", "2c", 0, 0, 0.5], ["Hf", "4h", 0, 0.3326, 0.5], ["Te", "4i", 0.2982, 0, 0.2682], ["Te", "8j", 0.2473, 0.3184, 0.2704]], "relaxed_in": "r²SCAN+rVV10", "starting_structure": "a calculated one from the Alexandria database"}, "values": {"mean_charges_e": {"Na": 0.85, "Pb": 0.77, "Hf": 1.88, "Te": -1.04}, "mean_basin_volumes_Å3": {"Na": 10.1, "Pb": 26.3, "Hf": 15.2, "Te": 45.3}}, "ground_state": {"method": "r²SCAN+rVV10", "program": "our DFT code", "energy_above_hull_meV_per_atom": 18, "magnetic_order": "none"}, "run_times": {"this_property": ["Our DFT code, r²SCAN+rVV10 single point with Bader charges (11 atoms, 5×5×5 k-mesh): 24 s on 16 vCPUs (Intel Xeon)."]}}